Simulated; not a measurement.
{"formula": "HoGa2", "space_group": "P6/mmm", "property": "orbital make-up of the electronic states", "method": {"name": "r²SCAN, with Löwdin's projections of the states", "program": "our DFT code", "known_error": "In our tests on 61 crystals, our DFT code and VASP agreed within 0.05 eV on a centre and 1 point on a share nine times in ten, but another choice of orbitals often changes a share by 10 to 60% of itself, and typically moves a centre by 0.1 eV, or by 0.3 for an early metal's d and 0.7 for a metal's p."}, "notes": ["Our DFT code projects the states on free atoms' orbitals, made orthogonal by Löwdin's method, and our own script averages over energy, so counts and shares are approximate.", "A shell's centre is the mean energy of the middle 80% of its filled states, over all its element's atoms, and its marks are the means around their 10% and 90% points. Its count includes its share of the bonds, so a formally empty shell has one too.", "Energies are from the Fermi level, and states are counted down to −17 eV. A shell may have gaps between its marks, so its centre is a mean and needn't be a level. Weight in a distant band can pull a mark far out, and the centre too.", "Densities of states are of both spins, and are converged to about 5%, except beside narrow peaks and in dips. Those at the Fermi level are averaged over about 0.1 eV, so beside a steep edge they take in its tail.", "The rest of the states lies in shells that aren't named, such as most elements' outer s, or in no orbital, as between the atoms. Most metals' empty p shells aren't projected on, so their neighbours' counts and shares take in part of that weight.", "The d shell of Ho is wide enough to take in part of the neighbours' states, so its weight in the filled states and at the Fermi level can be too high.", "The remaining notes are on the crystal's structure and ground state.", "Ho is calculated as trivalent, with its 4f electrons held in the core, so their moment and levels are left out. Its PAW file is pslibrary's, regenerated with an added f projector that was set by agreement with VASP."], "caution": "The crystal's structure or ground state is in some doubt; see the notes after the results.", "structure": {"cell": {"a": 4.16, "c": 4.078}, "sites": [["Ho", "1a", 0, 0, 0], ["Ga", "2d", "1/3", "2/3", 0.5]], "relaxed_in": "r²SCAN", "starting_structure": "a measured one from the Crystallography Open Database"}, "values": {"filled_shells": {"Ho 5d": {"electrons_per_atom": 2.0, "centre_eV": -2.15, "lower_mark_eV": -7.2, "upper_mark_eV": -0.3}, "Ga 4s": {"electrons_per_atom": 0.9, "centre_eV": -7.35, "lower_mark_eV": -9.7, "upper_mark_eV": -3.5}, "Ga 4p": {"electrons_per_atom": 2.3, "centre_eV": -2.96, "lower_mark_eV": -7.5, "upper_mark_eV": -0.8}}, "states_at_the_fermi_level_per_eV_per_atom": 0.35, "mean_states_per_eV_per_atom_in_ranges_from_the_fermi_level": {"−1.5 to 0 eV": 0.53, "−0.3 to 0 eV": 0.35, "0 to 0.3 eV": 0.34, "0 to 1.5 eV": 0.23}, "shares_at_the_fermi_level_percent": {"Ho 5d": 65, "Ga 4p": 31, "Ga 4s": 2, "the rest": 3}, "states_at_the_fermi_level_per_eV_per_atom_of_its_element": {"Ho 5d": 0.67, "Ga 4s": 0.012, "Ga 4p": 0.16}}, "ground_state": {"method": "r²SCAN", "program": "our DFT code", "energy_above_hull_meV_per_atom": 0, "magnetic_order_without_4f_moments": "none"}, "notes_on_the_results": {"notes": ["Within 1.5 eV of the Fermi level the density of states, per eV and atom and averaged over about 0.1 eV, is highest (0.66) at −0.65 eV. Within 1.5 eV of the Fermi level it is lowest (0.085) at +1.35 eV.", "The remaining notes are on the crystal's structure and ground state.", "Learned potentials relaxed some other structures of this formula and put them higher, and DFT didn't calculate them, so one may still be lower."]}, "run_times": {"this_property": ["Our DFT code, r²SCAN single point with density of states (3 atoms, 900 k-points, 5,184-point k-mesh for the density of states): 11 s on 4 vCPUs (AMD EPYC)."]}}